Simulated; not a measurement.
{"formula": "Sn4O(PO4)2", "space_group": "P2_1/c", "property": "electronic permittivity and Born charges", "method": {"name": "HSE06 perturbation theory, with the ions held, on the structure from r²SCAN", "program": "dft", "known_error": "In our tests of HSE06 on 19 crystals without moments, the electronic permittivity was typically 2% from the measured one, and at worst 35% too low."}, "notes": ["The indices and the reflectance, at normal incidence, hold well below the gap and above the vibrations, and the polarisability is by Clausius and Mossotti's relation. A single permittivity is a mean over directions, and the single index and the reflectance follow from the mean electronic permittivity. The principal indices are listed lowest first, and the birefringence is their spread.", "Tensors have x along a and y in the plane of a and b, and a Born tensor is that of the atom at its site's listed position, with a row for each direction of the field. An element's sites are numbered in the structure's order.", "The structure's stability wasn't tested in HSE06.", "The values leave out spin–orbit coupling.", "The remaining notes are on the crystal's structure and ground state.", "The gap in r²SCAN is typically 20 to 30% too narrow, by our tests."], "caution": "Some of these results are doubtful; see the notes after them.", "values": {"electronic_permittivity": 3.83, "refractive_index": 1.96, "principal_refractive_indices": [1.924, 1.958, 1.989], "birefringence": 0.065, "reflectance_below_the_gap": 0.105, "electronic_polarisability_Å3_per_formula_unit": 28.3, "electronic_permittivity_tensor": [[3.83, 0, 0.02], [0, 3.96, 0], [0.02, 0, 3.71]], "born_charges_e": [{"site": "Sn1", "mean": 2.83, "tensor": [[2.56, 0.08, 0.1], [0.15, 3.02, -0.03], [0.29, 0.29, 2.92]]}, {"site": "Sn2", "mean": 2.96, "tensor": [[3.13, 0.16, -0.06], [0.02, 3.23, 0.05], [-0.12, 0.09, 2.52]]}, {"site": "Sn3", "mean": 3.09, "tensor": [[2.89, 0.03, 0.09], [0.01, 3.33, -0.2], [-0.07, 0.04, 3.04]]}, {"site": "Sn4", "mean": 2.82, "tensor": [[3.06, 0.04, -0.2], [0.12, 2.71, -0.04], [0.25, -0.15, 2.71]]}, {"site": "P1", "mean": 3.81, "tensor": [[3.95, 0.58, 0.44], [-0.24, 4.05, 0.4], [-0.36, 0.09, 3.42]]}, {"site": "P2", "mean": 4.31, "tensor": [[4.39, 0.33, -0.15], [0.43, 4.54, 0.68], [-0.34, 0.16, 4.0]]}, {"site": "O1", "mean": -2.21, "tensor": [[-1.37, -0.42, 0.21], [-0.59, -2.0, 0.06], [0.18, -0.3, -3.25]]}, {"site": "O2", "mean": -2.06, "tensor": [[-3.45, -0.41, 0.43], [-0.14, -1.67, 0.01], [0.46, 0.24, -1.07]]}, {"site": "O3", "mean": -2.35, "tensor": [[-3.09, -0.36, -0.43], [-0.52, -2.98, 0.29], [-0.73, 0.11, -0.96]]}, {"site": "O4", "mean": -2.12, "tensor": [[-1.8, -0.82, -0.32], [-0.74, -2.42, -0.33], [-0.35, -0.42, -2.14]]}, {"site": "O5", "mean": -2.29, "tensor": [[-3.53, -0.37, -0.4], [-0.57, -2.3, 0.1], [-0.38, 0.24, -1.05]]}, {"site": "O6", "mean": -2.13, "tensor": [[-2.2, -0.61, 0.47], [-0.85, -2.1, 0.78], [0.83, 0.9, -2.09]]}, {"site": "O7", "mean": -2.23, "tensor": [[-1.15, -0.03, -0.17], [-0.01, -4.16, -0.12], [-0.07, 0.03, -1.38]]}, {"site": "O8", "mean": -2.23, "tensor": [[-1.46, -0.15, -0.62], [-0.18, -1.86, -0.61], [-0.41, -0.67, -3.36]]}, {"site": "O9", "mean": -2.21, "tensor": [[-1.93, 0.2, 0.61], [0.17, -1.39, 0.03], [0.84, 0.02, -3.3]]}]}, "structure": {"cell": {"a": 7.432, "b": 9.544, "c": 14.729, "beta": 110.93}, "sites": [["Sn", "4e", 0.1021, 0.178, 0.3992], ["Sn", "4e", 0.166, 0.1228, 0.6712], ["Sn", "4e", 0.3455, 0.0222, 0.1187], ["Sn", "4e", 0.3566, 0.6647, 0.9048], ["P", "4e", 0.0718, 0.5735, 0.3375], ["P", "4e", 0.4044, 0.6611, 0.146], ["O", "4e", 0.02, 0.188, 0.2429], ["O", "4e", 0.0832, 0.5159, 0.6447], ["O", "4e", 0.1151, 0.5402, 0.8846], ["O", "4e", 0.1876, 0.6578, 0.4289], ["O", "4e", 0.1934, 0.6101, 0.1239], ["O", "4e", 0.206, 0.0225, 0.8063], ["O", "4e", 0.4214, 0.6831, 0.6697], ["O", "4e", 0.4639, 0.0749, 0.269], ["O", "4e", 0.4638, 0.6265, 0.0582]], "relaxed_in": "r²SCAN", "starting_structure": "a calculated one from the Materials Project"}, "ground_state": {"method": "r²SCAN", "program": "dft", "energy_above_hull_meV_per_atom": 2, "magnetic_order": "none"}, "notes_on_the_results": {"notes": ["Those differ slightly, which adds to the error of any difference between the runs, and can by itself fail a check.", "The field's k-mesh was a little too coarse. So HSE06's response is corrected by two thirds of the change that r²SCAN shows from that mesh to a converged one, since HSE06's electronic permittivity changed by about that share in our tests. Uncorrected, the mean electronic permittivity is 3.78."]}, "run_times": {"this_property": ["HSE06 single point (60 atoms, 4 k-points): 44 s on 16 vCPUs (AMD EPYC).", "HSE06 DFPT permittivity and Born charges with their ground state (60 atoms, 4 k-points): 21 min on 32 vCPUs (AMD EPYC).", "r²SCAN DFPT permittivity and Born charges with their ground state (60 atoms, 4 k-points): 5.2 min on 16 vCPUs (AMD EPYC).", "r²SCAN DFPT permittivity and Born charges with their ground state (60 atoms, 12 k-points, further k-points of its own for the field's response): 86 s on 16 vCPUs (AMD EPYC).", "Together these used 13 vCPU-hours."]}}